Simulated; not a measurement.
{"formula": "Ca2VWO6", "space_group": "P2_1/c", "property": "infrared spectrum", "method": {"name": "r²SCAN+U (U = 1 eV on V and 3 eV on W), from the harmonic vibrations at Γ and the Born charges, with those charges from Berry phases, and with the electronic permittivity in HSE06", "program": "dft", "known_error": "In our tests of r²SCAN on 200 measured infrared and Raman lines of 41 crystals, half of the frequencies were within 1.6% and nine in ten within 7%, soft ones worst, but no intensity was compared with a measurement; none of those tests was on a magnet."}, "notes": ["In our tests HSE06's electronic permittivity was 5% below the measured one in MnO, and 7 to 25% below PBEsol+U's in four oxides.", "By symmetry, the optical modes are 12Ag + 12Bg, seen in Raman spectra alone; and 17Au + 16Bu, seen in infrared spectra alone.", "Only a few kinds of bond are examined in naming a mode's motion, so it may also stretch others.", "The lines are at their harmonic, transverse frequencies. Stability away from Γ wasn't calculated. Intensities are areas, averaged over directions and for a mole of the formula as it's written. A relative one has the largest as 100, and is null where symmetry forbids the line. Brackets give the direction of the field that is absorbed. Only the main shares of the kinetic energy are given.", "The values leave out spin–orbit coupling.", "The remaining notes are on the crystal's structure and ground state.", "In our tests on oxides, the gap in r²SCAN with a U missed measured ones by 0.5 eV on average, and was about as often too wide as too narrow.", "r²SCAN+U can choose the wrong magnetic order, or give one to a crystal that really has none."], "caution": "Some of these results are doubtful; see the notes after them.", "structure": {"cell": {"a": 5.411, "b": 5.575, "c": 9.422, "beta": 124.83}, "sites": [["Ca", "4e", 0.2368, 0.0518, 0.7482], ["V", "2a", 0, 0, 0], ["W", "2d", 0.5, 0, 0.5], ["O", "4e", 0.1685, 0.1943, 0.4571], ["O", "4e", 0.2606, 0.7151, 0.4518], ["O", "4e", 0.3469, 0.0274, 0.259]], "relaxed_in": "r²SCAN+U (U = 1 eV on V and 3 eV on W)", "starting_structure": "a calculated one from the Materials Project"}, "values": {"infrared_active_lines": 33, "strongest_line_cm-1": 589, "its_intensity_km_per_mol": 1555, "total_intensity_km_per_mol": 11065, "highest_polar_longitudinal_frequency_cm-1": 715, "lines": [{"frequency_cm-1": 94, "symmetry": "Au (∥ b)", "relative_intensity": 0, "raman_active": false, "kinetic_energy": "W 62%, Ca 17%, O 17%"}, {"frequency_cm-1": 108, "symmetry": "Bu (⊥ b)", "relative_intensity": 0, "raman_active": false, "kinetic_energy": "W 70%"}, {"frequency_cm-1": 145, "symmetry": "Au (∥ b)", "relative_intensity": 1, "raman_active": false, "kinetic_energy": "Ca 79%"}, {"frequency_cm-1": 147, "symmetry": "Au (∥ b)", "relative_intensity": 0, "raman_active": false, "kinetic_energy": "W 78%"}, {"frequency_cm-1": 148, "symmetry": "Ag", "relative_intensity": null, "raman_active": true, "kinetic_energy": "O 72%, Ca 28%"}, {"frequency_cm-1": 164, "symmetry": "Bu (⊥ b)", "relative_intensity": 13, "raman_active": false, "kinetic_energy": "Ca 58%, O 24%, V 18%"}, {"frequency_cm-1": 167, "symmetry": "Bg", "relative_intensity": null, "raman_active": true, "kinetic_energy": "Ca 68%, O 32%"}, {"frequency_cm-1": 170, "symmetry": "Ag", "relative_intensity": null, "raman_active": true, "kinetic_energy": "Ca 82%, O 18%"}, {"frequency_cm-1": 178, "symmetry": "Au (∥ b)", "relative_intensity": 0, "raman_active": false, "kinetic_energy": "Ca 56%, V 23%"}, {"frequency_cm-1": 179, "symmetry": "Bu (⊥ b)", "relative_intensity": 12, "raman_active": false, "kinetic_energy": "Ca 68%, W 16%"}, {"frequency_cm-1": 183, "symmetry": "Ag", "relative_intensity": null, "raman_active": true, "kinetic_energy": "Ca 85%, O 15%"}, {"frequency_cm-1": 197, "symmetry": "Bg", "relative_intensity": null, "raman_active": true, "kinetic_energy": "O 71%, Ca 29%"}, {"frequency_cm-1": 200, "symmetry": "Bu (⊥ b)", "relative_intensity": 15, "raman_active": false, "kinetic_energy": "Ca 63%, O 18%"}, {"frequency_cm-1": 205, "symmetry": "Bg", "relative_intensity": null, "raman_active": true, "kinetic_energy": "O 84%, Ca 16%"}, {"frequency_cm-1": 211, "symmetry": "Bg", "relative_intensity": null, "raman_active": true, "kinetic_energy": "Ca 75%, O 25%"}, {"frequency_cm-1": 216, "symmetry": "Au (∥ b)", "relative_intensity": 18, "raman_active": false, "kinetic_energy": "Ca 72%"}, {"frequency_cm-1": 243, "symmetry": "Bg", "relative_intensity": null, "raman_active": true, "kinetic_energy": "Ca 78%, O 22%"}, {"frequency_cm-1": 248, "symmetry": "Ag", "relative_intensity": null, "raman_active": true, "kinetic_energy": "Ca 63%, O 37%"}, {"frequency_cm-1": 252, "symmetry": "Au (∥ b)", "relative_intensity": 0, "raman_active": false, "kinetic_energy": "V 65%, O 26%"}, {"frequency_cm-1": 256, "symmetry": "Ag", "relative_intensity": null, "raman_active": true, "kinetic_energy": "O 77%, Ca 23%"}, {"frequency_cm-1": 272, "symmetry": "Bu (⊥ b)", "relative_intensity": 19, "raman_active": false, "kinetic_energy": "O 39%, V 36%"}, {"frequency_cm-1": 275, "symmetry": "Au (∥ b)", "relative_intensity": 8, "raman_active": false, "kinetic_energy": "O 79%"}, {"frequency_cm-1": 287, "symmetry": "Au (∥ b)", "relative_intensity": 4, "raman_active": false, "kinetic_energy": "O 62%, V 24%"}, {"frequency_cm-1": 287, "symmetry": "Bu (⊥ b)", "relative_intensity": 30, "raman_active": false, "kinetic_energy": "V 43%, W 36%, O 20%"}, {"frequency_cm-1": 299, "symmetry": "Au (∥ b)", "relative_intensity": 7, "raman_active": false, "kinetic_energy": "V 59%, W 22%, O 17%"}, {"frequency_cm-1": 299, "symmetry": "Bu (⊥ b)", "relative_intensity": 17, "raman_active": false, "kinetic_energy": "O 55%, V 36%"}, {"frequency_cm-1": 302, "symmetry": "Ag", "relative_intensity": null, "raman_active": true, "kinetic_energy": "O 84%, Ca 16%"}, {"frequency_cm-1": 308, "symmetry": "Bu (⊥ b)", "relative_intensity": 1, "raman_active": false, "kinetic_energy": "V 50%, O 29%"}, {"frequency_cm-1": 320, "symmetry": "Bg", "relative_intensity": null, "raman_active": true, "kinetic_energy": "O 70%, Ca 30%"}, {"frequency_cm-1": 321, "symmetry": "Au (∥ b)", "relative_intensity": 2, "raman_active": false, "kinetic_energy": "O 55%, Ca 19%, V 19%"}, {"frequency_cm-1": 327, "symmetry": "Bu (⊥ b)", "relative_intensity": 14, "raman_active": false, "kinetic_energy": "O 65%, W 16%"}, {"frequency_cm-1": 328, "symmetry": "Au (∥ b)", "relative_intensity": 40, "raman_active": false, "kinetic_energy": "O 69%, V 24%"}, {"frequency_cm-1": 344, "symmetry": "Bu (⊥ b)", "relative_intensity": 53, "raman_active": false, "kinetic_energy": "O 62%, V 26%"}, {"frequency_cm-1": 348, "symmetry": "Au (∥ b)", "relative_intensity": 25, "raman_active": false, "kinetic_energy": "O 65%, V 16%"}, {"frequency_cm-1": 352, "symmetry": "Bu (⊥ b)", "relative_intensity": 25, "raman_active": false, "kinetic_energy": "O 72%, V 23%"}, {"frequency_cm-1": 365, "symmetry": "Bu (⊥ b)", "relative_intensity": 82, "raman_active": false, "kinetic_energy": "O 81%"}, {"frequency_cm-1": 388, "symmetry": "Ag", "relative_intensity": null, "raman_active": true, "kinetic_energy": "O 98%"}, {"frequency_cm-1": 402, "symmetry": "Bg", "relative_intensity": null, "raman_active": true, "kinetic_energy": "O 97%"}, {"frequency_cm-1": 409, "symmetry": "Au (∥ b)", "relative_intensity": 25, "raman_active": false, "kinetic_energy": "O 78%"}, {"frequency_cm-1": 431, "symmetry": "Bu (⊥ b)", "relative_intensity": 1, "raman_active": false, "kinetic_energy": "O 80%"}, {"frequency_cm-1": 449, "symmetry": "Ag", "relative_intensity": null, "raman_active": true, "kinetic_energy": "O 100%"}, {"frequency_cm-1": 457, "symmetry": "Ag", "relative_intensity": null, "raman_active": true, "kinetic_energy": "O 100%"}, {"frequency_cm-1": 458, "symmetry": "Bg", "relative_intensity": null, "raman_active": true, "kinetic_energy": "O 99%"}, {"frequency_cm-1": 472, "symmetry": "Au (∥ b)", "relative_intensity": 2, "raman_active": false, "kinetic_energy": "O 77%"}, {"frequency_cm-1": 477, "symmetry": "Bg", "relative_intensity": null, "raman_active": true, "kinetic_energy": "O 100%"}, {"frequency_cm-1": 583, "symmetry": "Bu (⊥ b)", "relative_intensity": 7, "raman_active": false, "kinetic_energy": "O 96%", "motion": "stretches W–O"}, {"frequency_cm-1": 589, "symmetry": "Au (∥ b)", "relative_intensity": 100, "raman_active": false, "kinetic_energy": "O 96%", "motion": "stretches W–O"}, {"frequency_cm-1": 605, "symmetry": "Au (∥ b)", "relative_intensity": 5, "raman_active": false, "kinetic_energy": "O 95%", "motion": "stretches W–O"}, {"frequency_cm-1": 607, "symmetry": "Bu (⊥ b)", "relative_intensity": 85, "raman_active": false, "kinetic_energy": "O 96%", "motion": "stretches W–O"}, {"frequency_cm-1": 609, "symmetry": "Au (∥ b)", "relative_intensity": 0, "raman_active": false, "kinetic_energy": "O 94%", "motion": "stretches W–O"}, {"frequency_cm-1": 611, "symmetry": "Bu (⊥ b)", "relative_intensity": 98, "raman_active": false, "kinetic_energy": "O 96%", "motion": "stretches W–O"}, {"frequency_cm-1": 626, "symmetry": "Ag", "relative_intensity": null, "raman_active": true, "kinetic_energy": "O 100%", "motion": "stretches W–O"}, {"frequency_cm-1": 627, "symmetry": "Bg", "relative_intensity": null, "raman_active": true, "kinetic_energy": "O 100%", "motion": "stretches W–O"}, {"frequency_cm-1": 642, "symmetry": "Ag", "relative_intensity": null, "raman_active": true, "kinetic_energy": "O 100%", "motion": "stretches W–O"}, {"frequency_cm-1": 681, "symmetry": "Bg", "relative_intensity": null, "raman_active": true, "kinetic_energy": "O 99%", "motion": "stretches W–O"}, {"frequency_cm-1": 736, "symmetry": "Bg", "relative_intensity": null, "raman_active": true, "kinetic_energy": "O 100%", "motion": "stretches W–O"}, {"frequency_cm-1": 741, "symmetry": "Ag", "relative_intensity": null, "raman_active": true, "kinetic_energy": "O 100%", "motion": "stretches W–O"}]}, "ground_state": {"method": "r²SCAN+U", "program": "dft", "energy_above_hull_meV_per_atom": 2, "magnetic_order": "antiferromagnetic"}, "notes_on_the_results": {"notes": ["The second strongest line, at 611 cm⁻¹, is 98% as strong as the strongest, so a small error could make them change places.", "The Born charges, as means over directions and each element's atoms, are 2.53 for Ca, 1.04 for V, 8.66 for W and −2.46 for O. A line's dipole needn't follow from the mean Born charges, since their principal values run from −4.45 to −1.37 for O.", "The remaining notes are on the crystal's structure and ground state.", "The lowest calculated mixture of competing phases rests on the fitted energy of W, with which that metal's compounds are usually off by 0.1 eV for each of its atoms, and seldom by over 0.3. Alloys and other metal-rich compounds of W are left out in r²SCAN+U, and one of them might lower the mixture."]}, "run_times": {"this_property": ["r²SCAN+U finite-difference Γ-point phonons with their ground state (20 atoms, 96 k-points, spin-polarised): 16 min on 16 vCPUs (Intel Xeon).", "r²SCAN+U single point with Berry-phase polarisation, 31 runs (20 atoms, 245 k-points, spin-polarised): 54 s to 2.5 min each on 16 vCPUs (Intel Xeon), summing to 55 min.", "HSE06 single point (20 atoms, 36 k-points, spin-polarised): 1.8 min on 16 vCPUs (Intel Xeon).", "HSE06 DFPT permittivity and Born charges with their ground state (20 atoms, 36 k-points, further k-points of its own for the field's response, spin-polarised): 46 min on 32 vCPUs (Intel Xeon).", "Together these used 44 vCPU-hours."]}}